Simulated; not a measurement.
{"formula": "FeSiB", "space_group": "C2/m", "property": "magnetic moments under pressure", "method": {"name": "r²SCAN, from cells of slightly less and more volume with the shape and atoms relaxed, at 0 K", "program": "dft", "known_error": "In our tests of r²SCAN on three strongly magnetic metals, the net moment's fall with pressure was within 12% of the measured one in two of them, but three times too small in YFe₂, and in 29 crystals whose d ln m/d ln V was 1 or more, another meta-GGA found no magnetic order in half, and typically differed by a factor of two in the rest."}, "notes": ["The remaining notes are on the crystal's structure and ground state.", "r²SCAN puts the magnetic metals Cr, Fe and Co too low in energy beside many of their compounds, so one that has been made can seem unstable, most of all where that element is among its competing phases.", "r²SCAN can give a metal moments that are too large, or that the real one lacks, and can choose the wrong order."], "structure": {"cell": {"a": 7.061, "b": 3.176, "c": 5.625, "beta": 108.1}, "sites": [["Fe", "4i", 0.2298, 0, 0.3133], ["Si", "4i", 0.1142, 0, 0.8685], ["B", "4i", 0.4597, 0, 0.6346]], "relaxed_in": "r²SCAN", "starting_structure": "a calculated one from the Alexandria database"}, "values": {"log_moment_slope_with_log_volume": 2.8, "hydrostatic_bulk_modulus_GPa": 211}, "ground_state": {"method": "r²SCAN", "program": "dft", "energy_above_hull_meV_per_atom": 58, "magnetic_order": "antiferromagnetic"}, "notes_on_the_results": {"notes": ["With 2% less and more volume (steps of 0.02 in ln V), and the shape and atoms relaxed, in the same magnetic order, the pressure changes by +4.44 and −4.00 GPa, which is a bulk modulus of 211 GPa. Each 1% of volume changes a by 0.28%, b by 0.42% and c by 0.31%, and the angles too.", "The integral of the spin density's size, which is 0.44 μB per atom, changes by −5.23% when squeezed and by +5.96% when stretched, so d ln m/d ln V is 2.80."]}, "run_times": {"this_property": ["r²SCAN relaxation in a fixed cell, 7 runs (12 atoms, 875 k-points, spin-polarised): from 15 s (1 step) to 32 s (4 steps) on 16 vCPUs (AMD EPYC), summing to 3.1 min."]}}